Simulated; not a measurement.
{"formula": "Hf6CoAs2", "space_group": "P-62m", "property": "relaxed structure and formation energy", "method": {"name": "r²SCAN", "program": "dft", "known_error": "On compounds other than oxides and halides in our tests, it missed measured formation enthalpies by 0.06 eV per atom and volumes by 1.6% on average. Its competing phases and elements may have used any of our builds. Put on one zero, their energies agreed within 0.13 meV per atom in nine of ten, but about one magnetic run in fifty ended in another state."}, "notes": ["A learned potential took the relaxation's first steps, and DFT finished it. No distortion of lower symmetry was looked for, except any that an order of spins or orbitals brings, so the crystal may be unstable against one.", "The values with spin–orbit coupling rest on a further run, with no atom moved. All the others leave it out.", "The hull is built from a list of measured and predicted phases of these elements, in the same method. Most of those were relaxed by a learned potential and then loosely by DFT, which in a few left the potential's cell as it was.", "In our tests the cohesive energies of 22 transition metals missed by 0.4 eV per atom on average, and a compound carries its elements' errors in proportion.", "The states at the Fermi level are averaged over about 0.1 eV.", "A label such as Hf1 counts that element's sites, in the structure's order.", "Our list of phases has no other structure of this formula, so none was compared.", "r²SCAN puts the magnetic metals Cr, Fe and Co too low in energy beside many of their compounds, so one that has been made can seem unstable, most of all where that element is among its competing phases. In our tests, the formation energies of CoSb, Co₂P, Zr₂Co, HfCo₂, FeGe, FeSi and Cr₃Si lay about 0.1 to 0.2 eV per atom above measured ones, but those of Pt's alloys with Cr or Fe (CrPt₃, FePt, FePt₃ and Fe₃Pt) lay about as far below."], "values": {"formation_energy_eV_per_atom": -0.709, "energy_above_hull_meV_per_atom": 3, "cohesive_energy_eV_per_atom": 6.11, "band_gap_eV": 0.0, "states_at_fermi_level_per_eV_per_atom": 0.53, "unenhanced_sommerfeld_coefficient_mJ_per_K2_per_mol_of_atoms": 1.26, "density_g_per_cm3": 12.69, "volume_Å3_per_atom": 18.61, "magnetic_order": "none", "formation_energy_with_spin_orbit_eV_per_atom": -0.713, "band_gap_with_spin_orbit_eV": 0.0, "states_at_fermi_level_with_spin_orbit_per_eV_per_atom": 0.55, "dimensions_of_bonding": 3, "is_polar": false, "nearest_neighbours_Å": {"Hf–Co": 2.53, "Hf–As": 2.85}, "neighbours": {"Hf1": "4 As at 2.85 Å, 1 Co at 3.04 Å and 8 Hf (2 at 3.10, 4 at 3.18 and 2 at 3.50 Å)", "Hf2": "2 Co at 2.53 Å (88° apart), 2 As at 2.86 Å and 10 Hf at 3.10 to 3.50 Å", "Co": "9 Hf (6 at 2.53 and 3 at 3.04 Å)", "As": "9 Hf (6 at 2.85 and 3 at 2.86 Å)"}, "shortest_distances_of_other_pairs_Å": {"Co–Co": 3.5}, "lowest_mixture_of_other_formulas": [{"formula": "Hf3As", "space_group": "C2/c", "share_of_atoms": 0.444, "formation_energy_eV_per_atom": -0.719, "structure_is_from": "the Materials Project"}, {"formula": "Hf2As", "space_group": "Pnnm", "share_of_atoms": 0.333, "formation_energy_eV_per_atom": -0.904, "structure_is_from": "the Materials Project"}, {"formula": "HfCo", "space_group": "Pm-3m", "share_of_atoms": 0.222, "formation_energy_eV_per_atom": -0.412, "structure_is_from": "the Materials Project"}], "energy_above_that_mixture_meV_per_atom": 3}, "structure": {"cell": {"a": 7.43, "c": 3.503}, "sites": [["Hf", "3f", 0.409, 0, 0], ["Hf", "3g", 0.7538, 0, 0.5], ["Co", "1a", 0, 0, 0], ["As", "2d", "1/3", "2/3", 0.5]], "relaxed_in": "r²SCAN", "before_relaxation": {"source": "a calculated one from the Open Quantum Materials Database", "space_group": "P-62m", "cell": {"a": 7.466, "c": 3.495}, "sites": [["Hf", "3f", 0.4084, 0, 0], ["Hf", "3g", 0.7531, 0, 0.5], ["Co", "1a", 0, 0, 0], ["As", "2d", "1/3", "2/3", 0.5]]}}, "notes_on_the_results": {"notes": ["Through its 4 As, Hf1 shares edges with 8 Hf, and corners with 16 Hf (Hf–As–Hf 68 to 142°). Through its 2 As, Hf2 shares edges with 2 Hf, and corners with 12 Hf (Hf–As–Hf 68 to 142°). That count leaves out Co.", "The formation energy is relative to hcp Hf, ferromagnetic fcc Co (lower in r²SCAN than its usual form) and black As (not its usual form).", "The relaxed crystal is itself among the listed phases, one built by analogy with a form of Zr₆CoAs₂.", "No lower state came from starting with parallel or opposed spins."]}, "run_times": {"relaxation_and_ground_state": ["The learned potential PET-OMat, first guess at the structure, which DFT may not use (9 atoms): 7 s on 4 vCPUs (AMD EPYC).", "r²SCAN single point, 8 runs: from 17 s (9 atoms, 250 k-points, light settings) to 78 s (18 atoms, 5×5×5 k-mesh, spin-polarised, light settings) on 4 vCPUs (AMD EPYC), summing to 4.5 min.", "r²SCAN single point, 2 runs (18 atoms, 180 k-points, spin-polarised, light settings): 54 to 62 s each on 16 vCPUs (AMD EPYC).", "r²SCAN relaxation (9 atoms, 275 k-points, 6 steps): 39 s on 4 vCPUs (AMD EPYC).", "r²SCAN relaxation (9 atoms, 686 k-points, 3 steps): 16 s on 16 vCPUs (AMD EPYC).", "r²SCAN single point with band energies (9 atoms, 297 k-points, bands at 140 k-points): 12 s on 16 vCPUs (AMD EPYC).", "r²SCAN single point with density of states (9 atoms, 128 k-points, 1,024-point k-mesh for the density of states): 25 s on 4 vCPUs (AMD EPYC).", "r²SCAN+SOC single point with density of states (9 atoms, 128 k-points, 1,024-point k-mesh for the density of states): 32 s on 16 vCPUs (AMD EPYC).", "Together these used 70 vCPU-minutes."]}}